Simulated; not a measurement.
{"series": "Permittivity and gap: perovskite SrMO₃ with 1 Ga for M and 1 F for O in 8 formula units, in the lowest arrangement found, stress-free", "what_changes": "M", "about": "These values are gathered from the members' own records, and the series may have further members that aren't given here. A pair of members is compared in the methods that have both. The methods disagree on it if two put it in opposite orders, each by more than any stated margin, and it's otherwise too close to tell if one is within that margin. Signs are counted likewise. A percentage is null where the mean size is within the margin. Agreement between methods doesn't show that they're right.", "quantities": [{"quantity": "1000 over the mean static permittivity", "methods_and_checks": [{"for": ["Hf", "Zr"], "about": "DFT in VASP at 0 K, in small ordered cells, from structures that the learned potential PET-MAD proposed. Each functional has its own relaxations. A ferroelectric cell's permittivity is that of one frozen domain. So a dopant or strain that makes it more polar can lower it here, and yet raise it at room temperature, by bringing the Curie point nearer. No such permittivity has a check against measurements. Of the checks against measurements that bear on such cells, r²SCAN+rVV10 passed 2 and missed 1, as the members' records say. It missed the check of changes with doping and alloying. A doped cell is one arrangement in one shape of cell, either of which can decide the sign of a change."}, {"for": ["Ti"], "about": "DFT in VASP at 0 K, in small ordered cells, from structures that the learned potential PET-MAD proposed. Each functional has its own relaxations. A ferroelectric cell's permittivity is that of one frozen domain. So a dopant or strain that makes it more polar can lower it here, and yet raise it at room temperature, by bringing the Curie point nearer. No such permittivity has a check against measurements. Of the checks against measurements that bear on such cells, r²SCAN+rVV10 passed 2 and missed 3, as the members' records say. It missed the check of changes with doping and alloying. A doped cell is one arrangement in one shape of cell, either of which can decide the sign of a change. Undoped SrTiO₃ is slightly ferroelectric here in r²SCAN+rVV10 and PBEsol, but not in the LDA, so a change that undoes this can raise its permittivity. The real crystal isn't polar even when cold, because of its ions' quantum motion, which is left out here."}], "members": [{"member": "Hf", "note": "By formal charges, its ions' shifts give a polarisation in µC/cm² of 1.2 in r²SCAN+rVV10, 1.2 in PBEsol and 1.3 in the LDA.", "r²SCAN+rVV10": 38.5, "PBEsol": 35.8, "LDA": 38.4}, {"member": "Ti", "note": "By formal charges, its ions' shifts give a polarisation in µC/cm² of 9.2 in r²SCAN+rVV10, 11.2 in PBEsol and 6 in the LDA. Its own record lists a doubt.", "r²SCAN+rVV10": 5.0, "PBEsol": 4.3, "LDA": 5.9}, {"member": "Zr", "note": "By formal charges, its ions' shifts give a polarisation in µC/cm² of 1.5 in r²SCAN+rVV10, 1.4 in PBEsol and 1.6 in the LDA. Its own record lists a doubt.", "r²SCAN+rVV10": 32.1, "PBEsol": 29.8, "LDA": 33.1}], "agreement": {"margin": 0.5, "all methods": {"on_each_member's_sign": {"agree": 3, "disagree": 0}, "on_each_pair's_order": {"agree": 3, "disagree": 0}}, "PBEsol against r²SCAN+rVV10": {"on_each_member's_sign": {"agree": 3, "disagree": 0}, "on_each_pair's_order": {"agree": 3, "disagree": 0}, "mean_difference": -1.9, "mean_absolute_difference_as_percent_of_the_mean_size": 7.5, "mean_absolute_difference_in_changes_between_members_as_percent_of_their_mean_size": 6.0}, "LDA against r²SCAN+rVV10": {"on_each_member's_sign": {"agree": 3, "disagree": 0}, "on_each_pair's_order": {"agree": 3, "disagree": 0}, "mean_difference": 0.6, "mean_absolute_difference_as_percent_of_the_mean_size": 2.6, "mean_absolute_difference_in_changes_between_members_as_percent_of_their_mean_size": 3.3}}}, {"quantity": "the permittivity between fields of ±1 MV/cm along the most polarisable axis", "methods_and_checks": [{"for": ["Hf", "Zr"], "about": "DFT in VASP at 0 K, in small ordered cells, from structures that the learned potential PET-MAD proposed. Each functional has its own relaxations. For such cells it has no check against measurements. A doped cell is one arrangement in one shape of cell, either of which can decide the sign of a change."}, {"for": ["Ti"], "about": "DFT in VASP at 0 K, in small ordered cells, from structures that the learned potential PET-MAD proposed. Each functional has its own relaxations. Of the checks against measurements that bear on such cells, r²SCAN+rVV10 passed none and missed 1, as the members' records say. A doped cell is one arrangement in one shape of cell, either of which can decide the sign of a change."}], "members": [{"member": "Hf", "r²SCAN+rVV10": 27.6, "PBEsol": 30.5, "LDA": 28.4}, {"member": "Ti", "note": "Its own record lists a doubt.", "r²SCAN+rVV10": 143.0, "PBEsol": 156.0, "LDA": 117.0}, {"member": "Zr", "note": "Its own record lists a doubt.", "r²SCAN+rVV10": 34.3, "PBEsol": 38.0, "LDA": 33.9}], "agreement": {"margin": 3.5, "all methods": {"on_each_member's_sign": {"agree": 3, "disagree": 0}, "on_each_pair's_order": {"agree": 3, "disagree": 0}}, "PBEsol against r²SCAN+rVV10": {"on_each_member's_sign": {"agree": 3, "disagree": 0}, "on_each_pair's_order": {"agree": 3, "disagree": 0}, "mean_difference": 6.53, "mean_absolute_difference_as_percent_of_the_mean_size": 9.6, "mean_absolute_difference_in_changes_between_members_as_percent_of_their_mean_size": 8.8}, "LDA against r²SCAN+rVV10": {"on_each_member's_sign": {"agree": 3, "disagree": 0}, "on_each_pair's_order": {"agree": 3, "disagree": 0}, "mean_difference": -8.53, "mean_absolute_difference_as_percent_of_the_mean_size": 13.3, "mean_absolute_difference_in_changes_between_members_as_percent_of_their_mean_size": 23.2}}}, {"quantity": "the gap, in eV", "methods_and_checks": ["DFT in VASP at 0 K, in small ordered cells, from structures that the learned potential PET-MAD proposed. Each functional has its own relaxations, but for the hybrids and any G₀W₀, which are on the r²SCAN+rVV10 structures. Of the checks against measurements that bear on such cells, HSE06 passed 1 and missed none, as the members' records say. A doped cell is one arrangement in one shape of cell, either of which can decide the sign of a change."], "members": [{"member": "Hf", "r²SCAN+rVV10": 4.72, "PBEsol": 4.18, "LDA": 4.19, "HSE06": 5.81, "dielectric-dependent hybrid": 6.4}, {"member": "Ti", "note": "Its own record lists a doubt.", "r²SCAN+rVV10": 2.27, "PBEsol": 1.91, "LDA": 1.91, "HSE06": 3.4, "dielectric-dependent hybrid": 3.45}, {"member": "Zr", "note": "Its own record lists a doubt.", "r²SCAN+rVV10": 4.25, "PBEsol": 3.73, "LDA": 3.79, "HSE06": 5.32, "dielectric-dependent hybrid": 5.81}], "agreement": {"margin": 0.02, "all methods": {"on_each_member's_sign": {"agree": 3, "disagree": 0}, "on_each_pair's_order": {"agree": 3, "disagree": 0}}, "PBEsol against r²SCAN+rVV10": {"on_each_member's_sign": {"agree": 3, "disagree": 0}, "on_each_pair's_order": {"agree": 3, "disagree": 0}, "mean_difference": -0.473, "mean_absolute_difference_as_percent_of_the_mean_size": 12.6, "mean_absolute_difference_in_changes_between_members_as_percent_of_their_mean_size": 7.3}, "LDA against r²SCAN+rVV10": {"on_each_member's_sign": {"agree": 3, "disagree": 0}, "on_each_pair's_order": {"agree": 3, "disagree": 0}, "mean_difference": -0.45, "mean_absolute_difference_as_percent_of_the_mean_size": 12.0, "mean_absolute_difference_in_changes_between_members_as_percent_of_their_mean_size": 6.9}, "HSE06 against r²SCAN+rVV10": {"on_each_member's_sign": {"agree": 3, "disagree": 0}, "on_each_pair's_order": {"agree": 3, "disagree": 0}, "mean_difference": 1.1, "mean_absolute_difference_as_percent_of_the_mean_size": 29.3, "mean_absolute_difference_in_changes_between_members_as_percent_of_their_mean_size": 2.4}, "dielectric-dependent hybrid against r²SCAN+rVV10": {"on_each_member's_sign": {"agree": 3, "disagree": 0}, "on_each_pair's_order": {"agree": 3, "disagree": 0}, "mean_difference": 1.47, "mean_absolute_difference_as_percent_of_the_mean_size": 39.3, "mean_absolute_difference_in_changes_between_members_as_percent_of_their_mean_size": 20.4}}}]}